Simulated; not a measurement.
{"formula": "NbCoRhPt", "space_group": "Pmmm", "property": "altermagnetism and spin splitting", "method": {"name": "r²SCAN", "program": "dft", "known_error": "Its classing of a given order agreed with a second analysis for all 137 antiferromagnets in our tests, so it is as sure as the calculated order and structure."}, "notes": ["The values leave out spin–orbit coupling.", "The remaining notes are on the crystal's structure and ground state.", "r²SCAN puts the magnetic metals Cr, Fe and Co too low in energy beside many of their compounds, so one that has been made can seem unstable, most of all where that element is among its competing phases.", "r²SCAN can give a metal moments that are too large, or that the real one lacks, and can choose the wrong order."], "values": {"is_altermagnet": false, "largest_spin_moment_within_a_sphere_μB": 1.65}, "structure": {"cell": {"a": 3.796, "b": 3.819, "c": 3.921}, "sites": [["Nb", "1a", 0, 0, 0], ["Co", "1d", 0.5, 0, 0.5], ["Rh", "1f", 0.5, 0.5, 0], ["Pt", "1g", 0, 0.5, 0.5]], "relaxed_in": "r²SCAN", "starting_structure": "a calculated one from the Alexandria database"}, "ground_state": {"method": "r²SCAN", "program": "dft", "energy_above_hull_meV_per_atom": 12, "magnetic_order": "antiferromagnetic"}, "notes_on_the_results": {"notes": ["In the calculated order, spins are parallel out to 3.80 Å, and opposed in all of the Co–Co pairs at 3.82 Å and in none at 3.92 Å. The real crystal's pattern can be another.", "It isn't an altermagnet, since a translation takes one spin's atoms to the other's, which makes the two spins' bands the same at every k-point. None of the orders that were searched is one."]}}